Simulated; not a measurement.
{"formula": "TiGeSe4", "space_group": "Cmc2_1", "property": "relaxed structure and formation energy", "method": {"name": "r²SCAN+rVV10", "program": "dft", "known_error": "On layered crystals in our tests, it missed measured formation enthalpies by 0.08 eV per atom and volumes by 1.9% on average. Its competing phases and elements may have used one too. Put on one zero, their energies agreed within 0.13 meV per atom in nine of ten, but about one magnetic run in fifty ended in another state."}, "notes": ["A learned potential took the relaxation's first steps, and DFT finished it. No distortion of lower symmetry was looked for, except any that an order of spins or orbitals brings, so the crystal may be unstable against one.", "The hull is built from a list of measured and predicted phases of these elements, in the same method. Most of those were relaxed by a learned potential and then loosely by DFT, which in a few left the potential's cell as it was.", "In our tests the cohesive energies of 22 transition metals missed by 0.4 eV per atom on average, and a compound carries its elements' errors in proportion.", "A label such as Se1 counts that element's sites, in the structure's order.", "The formation energy is relative to ω-Ti (lower in r²SCAN+rVV10 than its usual form), diamond Ge and trigonal Se.", "Our list of phases has no other structure of this formula, so none was compared."], "caution": "Some of these results are doubtful; see the notes after them.", "structure": {"cell": {"a": 3.61, "b": 14.987, "c": 10.16}, "sites": [["Ti", "4a", 0, 0.1541, 0], ["Ge", "4a", 0, 0.2756, 0.1943], ["Se", "4a", 0, 0.1175, 0.7303], ["Se", "4a", 0, 0.2277, 0.4255], ["Se", "4a", 0, 0.3993, 0.6758], ["Se", "4a", 0, 0.4727, 0.4744]], "relaxed_in": "r²SCAN+rVV10", "before_relaxation": {"source": "a calculated one from the Alexandria database", "space_group": "Cmc2_1", "cell": {"a": 3.632, "b": 16.289, "c": 10.258}, "sites": [["Ti", "4a", 0, 0.1596, 0], ["Ge", "4a", 0, 0.2734, 0.1949], ["Se", "4a", 0, 0.1256, 0.731], ["Se", "4a", 0, 0.2309, 0.4288], ["Se", "4a", 0, 0.3905, 0.6753], ["Se", "4a", 0, 0.4571, 0.4722]]}}, "values": {"formation_energy_eV_per_atom": -0.754, "energy_above_hull_meV_per_atom": 49, "cohesive_energy_eV_per_atom": 4.05, "band_gap_eV": 0.4, "gap_is_direct": false, "least_direct_gap_eV": 0.49, "density_g_per_cm3": 5.27, "volume_Å3_per_atom": 22.9, "magnetic_order": "none", "dimensions_of_bonding": 2, "is_polar": true, "nearest_neighbours_Å": {"Se–Se": 2.32, "Ge–Se": 2.44, "Ti–Se": 2.63}, "neighbours": {"Ti": "7 Se at 2.63 to 2.79 Å and 1 Ge at 2.69 Å", "Ge": "7 Se (3 at 2.44 to 2.46 and 4 at 3.19 to 3.27 Å) and 1 Ti at 2.69 Å", "Se1": "2 Ge at 2.44 Å (95° apart) and 1 Ti at 2.79 Å", "Se2": "3 Ge (1 at 2.46 and 2 at 3.27 Å) and 2 Ti at 2.64 Å", "Se3": "1 Se at 2.32 Å, 2 Ti at 2.66 Å and 2 Ge at 3.19 Å", "Se4": "1 Se at 2.32 Å and 2 Ti at 2.63 Å"}, "shortest_distances_of_other_pairs_Å": {"Ti–Ti": 3.61, "Ge–Ge": 3.61}, "lowest_mixture_of_other_formulas": [{"formula": "GeSe2", "space_group": "I-42d", "share_of_atoms": 0.5, "formation_energy_eV_per_atom": -0.301, "structure_is_from": "the Materials Project"}, {"formula": "TiSe2", "space_group": "P-3m1", "share_of_atoms": 0.5, "formation_energy_eV_per_atom": -1.304, "structure_is_from": "the Materials Project"}], "energy_above_that_mixture_meV_per_atom": 49}, "notes_on_the_results": {"notes": ["With a gap as narrow as this crystal's, r²SCAN+rVV10 can put the wrong valley lowest, as it does in Ge.", "Through its 7 Se, Ti shares faces with 2 Ti and 1 Ge, and edges with 4 Ge. Through its 7 Se, Ge shares faces with 1 Ti and 2 Ge, edges with 4 Ti, and corners with 4 Ge.", "The strongest bonds, judged by their lengths, form layers, and the shortest contact between those is Se–Se at 3.59 Å.", "No moments survive from a start with parallel spins.", "The band gap is indirect, from the zone-boundary point k = (0, 1, 0) to a point near k = (0, 0, 0.42). The least direct gap lies at the zone-boundary point k = (0, 1, 0). Here k is in the reciprocal axes of the conventional cell.", "In r²SCAN+rVV10, a gap as narrow as this crystal's is often half the real one, or less."]}, "run_times": {"relaxation_and_ground_state": ["The learned potential PET-MAD, first guess at the structure, which DFT may not use (12 atoms): 16 s on 4 vCPUs (AMD EPYC).", "r²SCAN+rVV10 single point, 2 runs (12 atoms): 32 s (160 k-points) and 33 s (40 k-points, spin-polarised) on 4 vCPUs (AMD EPYC).", "r²SCAN+rVV10 relaxation, 2 runs (12 atoms): 11 s (144 k-points, 2 steps) and 20 s (81 k-points, 9 steps) on 16 vCPUs (AMD EPYC).", "r²SCAN+rVV10 single point with band energies (12 atoms, 120 k-points, bands at 100 k-points): 25 s on 16 vCPUs (AMD EPYC).", "r²SCAN+rVV10 single point with band energies, 2 runs (12 atoms, 120 k-points): 20 s (bands at 7 k-points) and 32 s (bands at 8 k-points) on 4 vCPUs (AMD EPYC).", "Together these used 24 vCPU-minutes."]}}